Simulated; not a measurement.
{"formula": "Y2TeO6", "space_group": "P2_1/c", "property": "orbital make-up of the electronic states", "method": {"name": "r²SCAN, with Löwdin's projections of the states", "program": "our DFT code", "known_error": "In our tests on 61 crystals, our DFT code and VASP agreed within 0.05 eV on a centre and 1 point on a share nine times in ten, but another choice of orbitals often changes a share by 10 to 60% of itself, and typically moves a centre by 0.1 eV, or by 0.3 for an early metal's d and 0.7 for a metal's p."}, "notes": ["Our DFT code projects the states on free atoms' orbitals, made orthogonal by Löwdin's method, and our own script averages over energy, so counts and shares are approximate.", "A shell's centre is the mean energy of the middle 80% of its filled states, over all its element's atoms, and its marks are the means around their 10% and 90% points. Its count includes its share of the bonds, so a formally empty shell has one too.", "What a shell has below the lowest energy that is counted, as in the 2s bands of N, O and F, is left out, so its count can be short.", "Energies are from the valence-band top, and states are counted down to −12 eV, or −17 for Te 5s. A shell may have gaps between its marks, so its centre is a mean and needn't be a level. Weight in a distant band can pull a mark far out, and the centre too.", "The shares of the highest filled and the lowest empty state are means over any states that are degenerate with them. Those within 0.3 eV can differ, since a flatter band nearby can outweigh that state.", "The rest of the states lies in shells that aren't named, such as most elements' outer s, or in no orbital, as between the atoms. At the lowest empty state it is so large that the named shells are a poor description. Most metals' empty p shells aren't projected on, so their neighbours' counts and shares take in part of that weight.", "The d shell of Y is wide enough to take in part of the neighbours' states, so its weight in the filled states can be too high.", "These states are calculated without spin–orbit coupling, which would split Te 5p.", "The remaining notes are on the crystal's structure and ground state.", "The gap in r²SCAN is typically 20 to 30% too narrow, by our tests."], "structure": {"cell": {"a": 5.454, "b": 5.719, "c": 9.255, "beta": 119.73}, "sites": [["Y", "4e", 0.3061, 0.0703, 0.7651], ["Te", "2a", 0, 0, 0], ["O", "4e", 0.0414, 0.1002, 0.2071], ["O", "4e", 0.2566, 0.7402, 0.1083], ["O", "4e", 0.3293, 0.1784, 0.0471]], "relaxed_in": "r²SCAN", "starting_structure": "a calculated one from the Alexandria database"}, "values": {"filled_shells": {"Y 4d": {"electrons_per_atom": 1.1, "centre_eV": -2.47, "lower_mark_eV": -5.0, "upper_mark_eV": -1.0}, "Te 5s": {"electrons_per_atom": 0.7, "centre_eV": -8.68, "lower_mark_eV": -8.8, "upper_mark_eV": -8.6}, "Te 5p": {"electrons_per_atom": 1.2, "centre_eV": -4.93, "lower_mark_eV": -5.2, "upper_mark_eV": -4.3}, "O 2p": {"electrons_per_atom": 5.0, "centre_eV": -1.98, "lower_mark_eV": -4.8, "upper_mark_eV": -0.5}}, "shares_within_0.3_eV_of_the_valence_band_top_percent": {"O 2p": 96, "Y 4d": 3, "the rest": 1}, "shares_within_0.3_eV_of_the_conduction_band_bottom_percent": {"O 2p": 31, "Te 5s": 30, "Y 4d": 26, "the rest": 13}, "shares_of_the_highest_filled_state_percent": {"O 2p": 98, "Y 4d": 1, "the rest": 1}, "shares_of_the_lowest_empty_state_percent": {"O 2p": 30, "Te 5s": 22, "Y 4d": 4, "the rest": 43}}, "ground_state": {"method": "r²SCAN", "program": "our DFT code", "energy_above_hull_meV_per_atom": 67, "magnetic_order": "none"}, "notes_on_the_results": {"notes": ["The remaining notes are on the crystal's structure and ground state.", "The crystal lies 67 meV per atom above another structure of this formula, a measured one (COD 2213598) in space group P2_12_12_1."]}, "run_times": {"this_property": ["Our DFT code, r²SCAN single point with density of states (18 atoms, 75 k-points, 700-point k-mesh for the density of states): 50 s on 16 vCPUs (Intel Xeon)."]}}